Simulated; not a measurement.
{"material": "amorphous B₆₃Si₃₇ at 2.404 g/cm³", "family": "covalent amorphous films", "design": {"base": "Si", "second": "B", "second_percent": 63, "third": null, "third_percent": 0, "fourth": null, "fourth_percent": 0, "packing": 101}, "nominal_atomic_percent": {"B": 63.0, "Si": 37.0}, "method": "One cell of this glass, which learned potentials quenched from the melt and DFT then relaxed. One cell's values scatter about the glass's. Springs hindered gas molecules from forming while it was hot, and where there is Si they also hinder any O from bonding to C or H. The density is an input. So fast a quench leaves far more dangling bonds than a real film has, and the composition may really crystallise or unmix. VASP then calculated the cells in r²SCAN+rVV10 at one k-point, without spin. A cell counts as relaxed if no force is over 0.15 eV/Å. A learned potential proposes how the ions follow a strain or a field, and directions in which it slides are pinned. That can leave one cell's modulus a fifth too high. The moduli are Voigt's averages, an upper bound. Neighbours are counted within 0.4 Å of the sum of their covalent radii but not across four-membered rings, and their means are over the atoms other than hydrogen. The mean bond length averages each kind of bond's median, and leaves out bonds to hydrogen. The formation energy is from the elements' crystals and molecules, whose runs had their own cutoff and k-meshes, with no correction. The electrons' responses are plain r²SCAN's. The spectrum is of independent electrons on a finer mesh, with the empty bands raised by HSE06's shift. The index is at 633 nm, from ε∞ in a finite field, with that spectrum's dispersion. A defect's absorption can pull a cell's index below √ε∞.", "check_against_measurements": {"summary": "Against measurements on deposited films, at their measured densities, this method's mean error, and its root-mean-square error in a change, were: Young's modulus 15% high and 31% (9 cases, and 4 with no value); index 31% high and 76% (10 cases, and 7 with no value); dielectric constant κ 4% low and 23% (13 cases, and 1 with no value). Over amorphous materials of all sorts, they were 1% high and 2% for 50 bond lengths, and 1% high and 13% for 53 coordination numbers. The index did no better than predicting no change. No formation energy or thermal conductivity was compared.", "properties": {"Young's modulus": {"bar": "missed, with an error in a change of 31%, against a bar of 22% and 143% for predicting no change", "least_change_taken_as_resolved": "37%"}, "dielectric constant κ": {"bar": "missed, with an error in a change of 23%, against a bar of 15% and 40% for predicting no change", "least_change_taken_as_resolved": "27%"}, "mean bond length": {"bar": "missed, with an error in a change of 2.7% among films, against a bar of 2% and 22% for predicting no change", "least_change_taken_as_resolved": "4%"}, "mean coordination number": {"bar": "missed, with an error in a change of 13% (15% among films), against a bar of 10% and 69% for predicting no change", "least_change_taken_as_resolved": "17%"}}, "failed": {"refractive index": "an error in a change of 76%, against a bar of 3.5% and 18% for predicting no change"}}, "atoms_in_the_cell": {"B": 62, "Si": 36}, "density_g_per_cm3": 2.404, "youngs_modulus_gpa": 196.649, "mean_coordination": 5.184, "mean_bond_length_angstrom": 1.963, "formation_energy_ev_per_atom": 0.221, "pressure_gpa": -2.054, "bulk_modulus_gpa": 120.065, "shear_modulus_gpa": 80.132, "hse06_gap_between_levels_at_gamma_ev": 0.586, "failures": ["It gave no response to a field. Its ε∞ was very uneven or far too large, as a level in the gap can make it, and is left out."], "structure_from_the_learned_potential": {"cubic_cell_side_angstrom": 10.511, "positions_angstrom": {"B": [[7.373, 5.572, 4.126], [1.178, 1.798, 7.69], [9.205, 8.917, 8.638], [4.46, 7.768, 1.825], [3.441, 7.309, 0.417], [5.022, 9.501, 1.447], [3.594, 3.317, 3.639], [1.962, 9.226, 4.118], [1.1, 4.874, 3.591], [7.36, 6.801, 7.168], [9.783, 7.743, 2.138], [3.986, 1.144, 10.191], [6.075, 7.699, 9.98], [2.889, 7.834, 4.773], [4.364, 10.002, 10.333], [0.461, 3.492, 0.9], [8.8, 6.334, 4.802], [3.425, 1.857, 2.576], [0.305, 1.768, 3.426], [0.388, 4.393, 8.304], [0.581, 3.259, 4.435], [1.283, 1.983, 0.53], [0.643, 9.577, 5.307], [0.056, 3.024, 7.366], [6.462, 7.694, 5.908], [2.2, 4.01, 4.642], [5.854, 6.405, 4.679], [6.056, 9.407, 10.395], [1.746, 1.154, 2.09], [8.217, 4.753, 5.475], [1.193, 7.92, 4.929], [2.154, 3.493, 0.585], [3.403, 8.982, 0.992], [0.104, 1.909, 1.764], [9.229, 9.437, 2.442], [0.064, 9.02, 1.185], [8.249, 7.635, 5.862], [3.407, 3.691, 1.859], [5.003, 8.819, 9.032], [5.859, 6.124, 6.454], [2.141, 0.105, 5.152], [6.376, 4.8, 5.35], [8.801, 1.068, 9.955], [3.023, 2.003, 0.873], [3.419, 8.622, 9.743], [6.121, 8.126, 1.181], [1.683, 4.669, 1.837], [1.677, 3.449, 7.788], [9.711, 10.23, 9.659], [8.83, 6.529, 1.338], [5.113, 6.676, 0.59], [7.233, 5.058, 6.881], [2.839, 2.274, 7.326], [7.368, 7.339, 4.342], [10.442, 7.282, 0.427], [2.858, 4.88, 3.244], [4.454, 7.197, 9.457], [9.878, 7.36, 9.154], [9.109, 6.231, 10.221], [0.126, 8.804, 9.766], [8.799, 6.06, 6.521], [4.15, 2.565, 6.438]], "Si": [[7.751, 7.28, 9.035], [10.111, 3.744, 2.715], [9.474, 9.134, 6.518], [6.7, 3.799, 8.371], [9.831, 0.037, 4.084], [4.636, 4.312, 9.234], [5.398, 9.186, 6.883], [7.995, 2.85, 10.066], [6.578, 1.741, 3.594], [2.952, 4.259, 6.483], [0.037, 6.657, 3.866], [8.131, 1.196, 5.353], [2.171, 1.864, 4.26], [6.631, 0.623, 7.244], [9.442, 3.158, 5.698], [5.226, 3.18, 4.868], [1.732, 6.275, 0.569], [1.814, 9.64, 2.054], [2.071, 7.23, 6.802], [6.856, 3.197, 1.59], [1.845, 8.838, 8.593], [9.275, 0.504, 1.276], [8.103, 4.953, 2.406], [9.781, 4.354, 9.981], [5.038, 4.596, 0.982], [2.162, 4.578, 9.444], [4.183, 6.111, 7.613], [1.665, 0.034, 7.026], [7.564, 10.207, 9.217], [4.053, 6.678, 3.615], [7.68, 8.14, 2.502], [0.377, 1.309, 9.401], [4.84, 0.309, 2.998], [0.006, 6.193, 7.598], [4.818, 1.992, 8.386], [3.917, 9.655, 5.005]]}}, "structure_relaxed_by_dft": {"cubic_cell_side_angstrom": 10.511, "positions_angstrom": {"B": [[7.407, 5.517, 4.14], [1.203, 1.839, 7.618], [9.164, 8.908, 8.624], [4.459, 7.772, 1.827], [3.427, 7.319, 0.429], [5.037, 9.506, 1.44], [3.589, 3.313, 3.624], [2.011, 9.241, 4.124], [1.107, 4.88, 3.582], [7.352, 6.799, 7.174], [9.804, 7.705, 2.181], [4.014, 1.168, 10.156], [6.073, 7.684, 9.977], [2.925, 7.841, 4.691], [4.369, 10.019, 10.326], [0.469, 3.505, 0.89], [8.816, 6.303, 4.821], [3.433, 1.834, 2.559], [0.271, 1.761, 3.412], [0.377, 4.445, 8.329], [0.555, 3.239, 4.43], [1.266, 1.972, 0.476], [0.668, 9.556, 5.287], [10.493, 2.98, 7.571], [6.478, 7.675, 5.887], [2.199, 3.987, 4.612], [5.881, 6.373, 4.675], [6.053, 9.412, 10.383], [1.774, 1.153, 2.046], [8.244, 4.724, 5.51], [1.237, 7.888, 4.914], [2.144, 3.487, 0.559], [3.414, 8.998, 0.993], [0.116, 1.907, 1.752], [9.232, 9.401, 2.458], [0.063, 9.024, 1.223], [8.261, 7.612, 5.858], [3.399, 3.674, 1.83], [5.0, 8.81, 9.015], [5.864, 6.11, 6.455], [2.161, 0.124, 5.186], [6.395, 4.771, 5.357], [8.765, 1.072, 9.978], [3.017, 2.005, 0.847], [3.408, 8.636, 9.741], [6.125, 8.124, 1.179], [1.662, 4.69, 1.815], [1.63, 3.492, 7.761], [9.682, 10.269, 9.583], [8.772, 6.518, 1.359], [5.107, 6.682, 0.594], [7.234, 5.048, 6.899], [2.826, 2.352, 7.307], [7.386, 7.303, 4.33], [10.433, 7.349, 0.424], [2.849, 4.881, 3.221], [4.451, 7.201, 9.469], [9.863, 7.376, 9.16], [9.072, 6.279, 10.257], [0.101, 8.85, 9.795], [8.787, 6.035, 6.541], [4.198, 2.607, 6.513]], "Si": [[7.74, 7.311, 9.028], [10.131, 3.779, 2.692], [9.534, 9.083, 6.51], [6.689, 3.8, 8.402], [9.815, 0.003, 4.106], [4.635, 4.392, 9.263], [5.382, 9.161, 6.833], [7.973, 2.85, 10.1], [6.571, 1.735, 3.587], [2.962, 4.253, 6.442], [0.041, 6.654, 3.871], [8.134, 1.206, 5.338], [2.162, 1.852, 4.234], [6.686, 0.522, 7.199], [9.487, 3.118, 5.797], [5.224, 3.186, 4.874], [1.698, 6.316, 0.579], [1.832, 9.653, 2.058], [2.018, 7.238, 6.832], [6.832, 3.197, 1.614], [1.803, 8.85, 8.633], [9.289, 0.466, 1.284], [8.125, 4.9, 2.412], [9.73, 4.381, 10.014], [5.038, 4.614, 1.016], [2.157, 4.634, 9.47], [4.169, 6.134, 7.614], [1.679, 0.024, 7.047], [7.558, 10.2, 9.214], [4.087, 6.642, 3.591], [7.7, 8.068, 2.477], [0.265, 1.399, 9.337], [4.854, 0.301, 2.985], [10.487, 6.227, 7.623], [4.961, 1.96, 8.33], [3.941, 9.666, 4.971]]}}, "run_times": ["melt and quenches on learned NEPs in LAMMPS, and an anneal on PET-MAD-S 1.6, 6 runs (98 to 102 atoms): 5,858 to 9,469 s each on 4 vCPUs (AMD EPYC).", "r²SCAN+rVV10 relaxation in VASP, 6 runs (98 to 102 atoms): 358 to 860 s each on 16 vCPUs (AMD EPYC, Intel Xeon).", "r²SCAN response to a field in VASP, 2 runs (98 to 99 atoms): 549 to 1,470 s each on 16 vCPUs (AMD EPYC, Intel Xeon).", "r²SCAN+rVV10 force constants in VASP, 2 runs (98 to 99 atoms): 445 to 570 s each on 16 vCPUs (AMD EPYC).", "r²SCAN+rVV10 elastic constants in VASP, 6 runs (98 to 102 atoms): 539 to 2,158 s each on 16 vCPUs (AMD EPYC, Intel Xeon).", "HSE06 levels in VASP, 4 runs (98 to 102 atoms): 39 to 63 s each on 16 vCPUs (AMD EPYC, Intel Xeon).", "r²SCAN optical spectrum in VASP, 4 runs (98 to 102 atoms): 217 to 292 s each on 16 vCPUs (AMD EPYC, Intel Xeon).", "r²SCAN response to a field in VASP, with no result, 2 runs: 24 to 44 s each on 16 vCPUs (AMD EPYC, Intel Xeon)."]}